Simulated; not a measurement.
{"step": "SiHI2* → SiI2* + H*", "face": "tetragonal WSi₂(112)", "about": "Part of a network of reactions for the thermal atomic layer deposition of WSi2 on itself. The slab was cut from the crystal at rev-vdW-DF2's lattice (a = 3.226, c = 7.858 Å), and is 8.4 Å thick, with its lowest 57% of atoms held and Si outermost. In rev-vdW-DF2 it had the lowest surface energy of 19 endings of 9 low-index faces that aren't polar, each in its smallest cell, at chemical potentials midway between those of the film's equilibria with its two neighbouring solids. In rev-vdW-DF2's tests of this slab with Cl, CO and an adatom, a finer k-mesh than the energies' moved an energy of adsorption by up to 0.005 eV (0.3%), a wider cell (where the site was the same) by 0.04 eV (2.4%), and more held layers by 0.09 eV (5.5%), where the percentages are of those energies' mean size. Its outer atoms shift off their symmetric places, in patterns that lie within 0.02 eV a cell of one another. The film is taken to be this form of the crystal, though it may grow in another, or be amorphous.", "method": "Plane-wave PAW DFT in our DFT code. rev-vdW-DF2 made the structures and vibrations, from starts that learned potentials proposed, and r²SCAN+rVV10, optB88-vdW and RPBE are single points on those structures. optB88-vdW is close kin to rev-vdW-DF2, so their agreement shows little, and RPBE has no dispersion, so it binds large fragments too weakly. A star marks what is adsorbed. Each fragment is alone in its cell on a clean face, where a film that grows is crowded and rough. Energies are electronic, with no zero-point energy unless they say so. The slab is W24Si60, with its lowest 48 atoms held, in a cell of 1.24 nm² by 25 Å, with a dipole correction. Its k-mesh is 2×2 shifted for structures and 3×3 for energies, which are extrapolated from a Gaussian smearing of 0.2 eV. Each energy had a search for lower electronic states. rev-vdW-DF2's also tested for a magnet, and the other methods have spin only where it found one. Wavenumbers are with the slab held still, so by the reduced mass the stretch of a bond to one of its atoms is too low, by up to about half where that atom is much the lighter. Reactants and products are each at their lowest found, and apart, from runs that aren't among those timed here. Atoms count as bonded within 1.22 times the sum of their covalent radii plus 0.1 Å, and hollows of different stacking aren't told apart.", "search": "The learned potential PET-MAD began 18 scans and 40 guesses with the bonds half made, and refined the lowest, which it also tried at 24 other places. Another learned potential climbed from 32 copies of the lowest tops. A second search began from a low pose of SiHI2* that DFT had relaxed, and DFT also tried pulling that apart. DFT tried 3 of the lowest paths, and a lower one may exist. Moves between sites and conformers are taken to be faster than the step. One calculator jumped between all these structures, which is the likely cause of any warning on its trajectory's energy.", "known_errors": ["Against 15 barriers of small molecules on Ru, Rh, Ir and NiAl, derived from measurements (three are those of functionals that match molecular beams, one of them RPBE), the mean absolute error was 0.41 eV (46% of the mean size) in rev-vdW-DF2, 0.50 (55%) in r²SCAN+rVV10, 0.35 (39%) in optB88-vdW and 0.16 (18%) in RPBE. On average rev-vdW-DF2 put the 7 from the gas 0.56 eV (77%) too low, the 5 splittings on the surface 0.29 eV (31%) too low and the 3 recombinations 0.28 eV (22%) too high. In rev-vdW-DF2, 29 differences between them of over 0.2 eV (0.87 on average) were 58% off, and 86% had the right sign. So rev-vdW-DF2 missed our pass mark (0.2 eV and 25%, with differences under 50% off and 85% right in sign). RPBE met it. Trends between faces are barely tested. No measured case had a halogen, a precursor or a large ligand, or was on Mo or a silicide.", "A random 162 steps were searched again on PET-MAD alone, about three times as hard and from another seed. In rev-vdW-DF2 its top was over 0.1 eV lower (about 14% of a typical barrier) in 24, and that much higher in 11. Only 10 of the lower ones were converged saddles that lead to the products, and those were at most 0.5 eV lower.", "As a test of the program alone, VASP made r²SCAN+rVV10 single points on the same structures for 1099 steps of smaller fragments without spin. Its barriers differed from our DFT code's by a mean 0.004 eV (0.6% of their mean size), and by at most 0.03."], "outcome": "On the lowest proposed path DFT found no saddle, and its start relaxed straight to the products. The top is no stationary point: DFT relaxed it with its reacting coordinates held where PET-MAD's path was highest, and with springs on any other bond within the adsorbate that was about to part.", "top_above_the_reactants_eV": {"r²SCAN+rVV10": 0.31, "optB88-vdW": 0.38, "RPBE": 0.48}, "reaction_energy_eV": {"rev-vdW-DF2": -0.42, "r²SCAN+rVV10": -0.5, "optB88-vdW": -0.34, "RPBE": -0.28, "range": "0.22 eV, 57% of their mean size (0.16 eV without RPBE)", "signs": "agree"}, "rates": {"about": "By transition-state theory, at kT/h over the highest in free energy of the top and the two sides, with no tunnelling, diffusion or count of equivalent paths. Where two fragments meet, a constant is per site, and is to be multiplied by both coverages. The adsorbate's atoms vibrate harmonically on a rigid slab, with imaginary modes and those under 50 cm⁻¹ raised to that, which understates the entropy of what is loosely bound.", "°C": [200, 300, 400], "forward": {"rev-vdW-DF2_zero_point_change_to_the_top_eV": -0.02, "rev-vdW-DF2_prefactor_over_the_top_at_300_°C_per_s": "1.1e+12", "log10_rate_constant_per_s": {"rev-vdW-DF2": [9.5, 9.9, 10.3], "r²SCAN+rVV10": [8.9, 9.4, 9.8], "optB88-vdW": [8.1, 8.8, 9.3], "RPBE": [7.1, 8.0, 8.6], "range": [2.4, 1.9, 1.7], "range_without_RPBE": [1.4, 1.1, 1.0]}}, "backward": {"rev-vdW-DF2_zero_point_change_to_the_top_eV": 0.0, "rev-vdW-DF2_prefactor_over_the_top_at_300_°C_per_s": "1.7e+12", "log10_rate_constant_per_s": {"rev-vdW-DF2": [5.0, 6.3, 7.2], "r²SCAN+rVV10": [3.6, 5.1, 6.2], "optB88-vdW": [4.6, 5.9, 6.9], "RPBE": [4.2, 5.6, 6.6], "range": [1.4, 1.2, 1.0], "range_without_RPBE": [1.4, 1.2, 1.0]}}}, "in_rev-vdW-DF2": {"apart": {"SiHI2*": "Si to 1 Si", "H*": "H to 1 Si", "SiI2*": "Si to 1 Si and 1 W"}, "along_the_path": {"top": {"eV_against_the_top_on_the_structures_mesh": 0.0, "parting_Si2–H3_Å": 1.51, "bonded": "Si to 2 Si and 1 W; H to 1 Si"}, "after": {"eV_against_the_top_on_the_structures_mesh": -0.67, "parting_Si2–H3_Å": 2.88, "bonded": "Si to 1 Si and 1 W; H to 1 Si"}}, "at_the_top": {"bonds_to_the_slab_Å": {"Si2–W(s)": [2.52], "Si2–Si(s)": [2.69, 2.79], "H3–Si(s)": [1.88]}, "own_bonds_Å": {"I1–Si2": 2.53, "Si2–H3": 1.51, "Si2–I4": 2.52}, "bader_charge_e": -0.35, "bader_charges_e": {"I1": -0.43, "Si2": 1.2, "H3": -0.67, "I4": -0.44}, "work_function_eV": {"clean": 4.63, "with_it": 4.88}, "d_band_centre_of_the_bonded_atoms_when_clean_eV": -0.31, "wavenumbers_cm-1": "22 22 33 57 66 103 215 310 350 546 736 1921", "structure_Å": "I1 0.00 0.00 2.74; Si2 -0.95 1.90 1.36; H3 0.17 2.86 1.66; I4 -2.74 2.94 2.78; W(s) -1.07 1.82 -1.15; Si(s) -2.62 0.07 0.07; Si(s) 0.95 3.23 -0.01"}}, "notes": ["Another path has a saddle in rev-vdW-DF2, at +0.24 eV from this top."], "doubts": ["Some of these results are doubtful; see the notes after them."], "notes_on_the_results": {"doubts": ["SiI2* has a pose 0.14 eV lower in rev-vdW-DF2 that counts as broken, though its I–Si distance is only 3.29 Å, so its energy depends on where a bond is taken to end."]}, "run_times": ["a search for a fragment's poses with the learned potential PET-MAD (88 atoms): 400 s on 16 vCPUs (Intel Xeon).", "a search for a step's saddles with the learned potential PET-MAD, 2 runs (88 atoms): 1,692 to 2,355 s each on 16 vCPUs (Intel Xeon).", "rev-vdW-DF2 search for a saddle and its ends in our DFT code, with the learned potential PET-MAD choosing the steps, 4 runs (88 atoms): 514 to 4,345 s each on 16 vCPUs (AMD EPYC, Intel Xeon).", "rev-vdW-DF2 relaxation of a slab in our DFT code (84 atoms): 26 s on 16 vCPUs (AMD EPYC).", "rev-vdW-DF2 single point on a slab in our DFT code, with a search for lower electronic states, 3 runs (84 to 88 atoms): 16 to 484 s each on 16 vCPUs (AMD EPYC, Intel Xeon).", "r²SCAN+rVV10 single point on a slab in our DFT code, with a search for lower electronic states, 2 runs (84 to 88 atoms): 82 to 107 s each on 16 vCPUs (AMD EPYC).", "optB88-vdW single point on a slab in our DFT code, with a search for lower electronic states, 2 runs (84 to 88 atoms): 29 to 83 s each on 16 vCPUs (AMD EPYC, Intel Xeon).", "RPBE single point on a slab in our DFT code, with a search for lower electronic states, 2 runs (84 to 88 atoms): 19 to 70 s each on 16 vCPUs (AMD EPYC, Intel Xeon).", "searches for saddles and their ends with a learned potential, and not DFT (88 atoms): 18 s on one shared H100.", "rev-vdW-DF2 force constants of an adsorbate by finite differences in our DFT code (88 atoms): 244 s on 16 vCPUs (AMD EPYC)."]}